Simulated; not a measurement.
{"formula": "SrCuScSeS2", "space_group": "Cmcm", "property": "band gap", "method": {"name": "HSE06, without phonons or spin–orbit coupling, but for the values that name the coupling", "program": "dft", "known_error": "In our tests on 80 compounds of Cu or Ag, HSE06 missed the measured gap by 0.35 eV on average, and was usually too narrow."}, "notes": ["Coordinates of k are in the reciprocal axes of the conventional cell."], "structure": {"cell": {"a": 3.869, "b": 13.177, "c": 10.028}, "sites": [["Sr", "4c", 0, 0.2385, 0.25], ["Cu", "4c", 0, 0.5299, 0.25], ["Sc", "4a", 0, 0, 0], ["Se", "4c", 0, 0.9184, 0.25], ["S", "8f", 0, 0.3725, 0.562]], "relaxed_in": "r²SCAN", "starting_structure": "a calculated one from the Open Quantum Materials Database"}, "values": {"band_gap_eV": 1.72, "gap_type": "indirect", "valence_top_at": "Γ", "conduction_bottom_at": "zone-boundary point k = (0, 1, 0)", "least_direct_gap_eV": 1.87, "least_direct_gap_at": "zone-boundary point k = (0, 1, 0)", "band_gap_with_spin_orbit_eV": 1.7}, "ground_state": {"method": "r²SCAN", "program": "dft", "energy_above_hull_meV_per_atom": 24, "band_gap_eV": 1.06, "magnetic_order": "none"}, "notes_on_the_results": {"notes": ["The gap with spin–orbit coupling is HSE06's, less the 0.02 eV that the coupling takes from the gap in r²SCAN on this structure."]}, "run_times": {"this_property": ["HSE06 single point with band energies (12 atoms, 81 k-points, bands at 3 k-points): 36 s on 16 vCPUs (AMD EPYC).", "r²SCAN+SOC single point with band energies (12 atoms, 48 k-points, with a search for the band edges over many further k-points): 12 s on 16 vCPUs (AMD EPYC).", "Together these used 13 vCPU-minutes.", "Of these, the runs added for a study of the band edges with spin–orbit coupling (methods run: r²SCAN+SOC) used 3.2 vCPU-minutes.", "A calculation may also rest on runs that weren't added for it."]}}